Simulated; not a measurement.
{"formula": "Ba3MgNb2O9", "space_group": "P-3m1", "property": "vacancy", "of": {"defect": "Mg vacancy", "charge": 0}, "method": {"name": "r²SCAN supercell, relaxed in a fixed cell", "program": "dft", "known_error": "In 25 pure metals the vacancy's energy was 0.3 eV from the measured one on average and up to 1.1 eV off, and five vacancies other than O's in compounds with a gap were 0.2 to 1.1 eV too low; no alloy or metallic compound was checked, and of magnetic compounds only two oxides, whose O vacancies were 0.3 and 0.9 eV too high."}, "notes": ["It is in a supercell of 90 atoms that repeats every 10.0 Å.", "In the compound the chemical potential of Mg is at most its element's, and wherever it is lower, the vacancy costs less by as much.", "Only the neutral defect was calculated, though in a crystal with a gap a charged one may cost less.", "The remaining notes are on the crystal's structure and ground state.", "In a wide-gap oxide of Ti, V, Nb, Ta, Mo or W, the gap in r²SCAN is typically 0 to 15% below the measured edge of absorption, by our tests."], "caution": "Some of these results are doubtful; see the notes after them.", "values": {"formation_energy_with_its_atom_put_in_its_element_eV": 9.4, "the_same_with_no_atom_moved_eV": 10.88, "element_as": "hcp Mg (space group P6_3/mmc)", "change_of_net_moment_muB": 0.0}, "structure": {"cell": {"a": 5.785, "c": 7.1}, "sites": [["Ba", "1a", 0, 0, 0], ["Ba", "2d", "1/3", "2/3", 0.3331], ["Mg", "1b", 0, 0, 0.5], ["Nb", "2d", "1/3", "2/3", 0.8212], ["O", "3e", 0.5, 0, 0], ["O", "6i", 0.1718, 0.8282, 0.6745]], "relaxed_in": "r²SCAN", "starting_structure": "a measured one from the Crystallography Open Database"}, "ground_state": {"method": "r²SCAN", "program": "dft", "energy_above_hull_meV_per_atom": 0, "magnetic_order": "none"}, "notes_on_the_results": {"notes": ["Relaxing moves the nearest atoms: 6 O by 0.14 Å outwards.", "The crystal's gap in r²SCAN is 3.30 eV, and the vacancy leaves 2.0 holes in the valence band or near it. Electrons or holes crowd the band of so small a cell, and an estimate of that, 0.28 eV, has been taken off the energy. Even so, the vacancy's energy can lie 0.5 eV from a lone one's.", "Many real oxides, nitrides and halides trap a hole on one or two anions beside a cation's vacancy, and a functional without exact exchange tends to spread it. So such a vacancy's empty levels may lie much deeper in the gap, and nothing here shows that it is a shallow acceptor.", "A learned potential (PET-OMat) gave DFT its first guess, and found no other low minimum by pushing the atoms around this vacancy. Two further starting structures for DFT had a new bond between two of the vacancy's anions. Those gave no clearly lower form. Also relaxed: the same site from a starting structure with bonded anions, 0.65 eV higher (its largest move is O's 0.76 Å, its shortest new contact is O–O at 1.52 Å and its highest filled level lies about 1.0 eV above the valence band); the same site from a starting structure with bonded anions, 0.79 eV higher (its largest move is O's 0.74 Å, its shortest new contact is O–O at 1.52 Å and its highest filled level lies about 0.9 eV above the valence band)."]}, "run_times": {"this_property": ["The learned potential PET-OMat, relaxations of a supercell with a vacancy (89 atoms, 1 defect position): 55 s on 16 vCPUs (AMD EPYC).", "r²SCAN relaxation in a fixed cell, 4 runs (2×2×2 k-mesh): from 17 s (90 atoms, 7 steps) to 51 s (89 atoms, 12 steps) on 16 vCPUs (AMD EPYC), summing to 2.2 min.", "r²SCAN single point, 8 runs (89 atoms): from 15 s to 40 s (both of those: 2×2×2 k-mesh, spin-polarised) on 16 vCPUs, summing to 3.6 min.", "r²SCAN single point, 2 runs (15 atoms): 10 s (48 k-points) and 13 s (108 k-points) on 4 vCPUs (Intel Xeon).", "Together these used 1.8 vCPU-hours.", "Its runs, timed or not, include those on the perfect crystal, but not any shared ones behind its element's energy."]}}